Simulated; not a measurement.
{"formula": "Sc6FeZn5", "space_group": "Immm", "property": "magnetic ground state among collinear orders", "method": {"name": "r²SCAN", "program": "dft", "known_error": "On metals of V to Ni other than oxides and halides in our tests, it told rightly whether a magnet has a net moment or is an antiferromagnet in 82 of 96, made strong magnets' net moments 14% too large on average, and gave moments to 13 of 22 that have no magnetic order. Its competing phases and elements may have used any of our builds. Put on one zero, their energies agreed within 0.13 meV per atom in nine of ten, but about one magnetic run in fifty ended in another state."}, "notes": ["The moments are spins alone, and a site's is that within a sphere whose radius is about 0.4 of its atom's shortest bond.", "A label such as Sc1 counts that element's sites, in the structure's order.", "Moments that are too large can reverse the polarisation's sign, as they do in iron.", "r²SCAN puts the magnetic metals Cr, Fe and Co too low in energy beside many of their compounds, so one that has been made can seem unstable, most of all where that element is among its competing phases.", "In our tests r²SCAN made most magnetic metals' net moments too large, a few by over half. A weak moment can be several times too large, and even a large one may not be real."], "caution": "Some of these results are doubtful; see the notes after them.", "values": {"magnetic_order": "ferrimagnetic", "kind_of_order_is_decided_in_this_method": true, "net_moment_μB_per_formula_unit": 0.17, "magnetisation_T": 0.009, "site_moments_μB": {"Sc1": -0.18, "Sc2": -0.13, "Fe": 1.84, "Zn1": -0.03}, "spin_polarisation_at_fermi_level_percent": -6, "list_of_orders": [{"order": "parallel spins on Fe", "energy_meV_per_magnetic_atom": 0}, {"order": "spins opposed in none of the Fe–Fe pairs at 4.67 Å, none at 6.64 Å and all at 8.09 Å", "energy_meV_per_magnetic_atom": 6.2}, {"order": "spins opposed in all of the Fe–Fe pairs at 4.67 Å, all at 6.64 Å and half at 8.09 Å", "energy_meV_per_magnetic_atom": 11.6}, {"order": "spins opposed in none of the Fe–Fe pairs at 4.67 Å, all at 6.64 Å and half at 8.09 Å", "energy_meV_per_magnetic_atom": 16.7}]}, "structure": {"cell": {"a": 4.671, "b": 6.636, "c": 13.992}, "sites": [["Sc", "4g", 0, 0.2378, 0], ["Sc", "8l", 0, 0.2568, 0.3381], ["Fe", "2b", 0, 0.5, 0.5], ["Zn", "2c", 0.5, 0.5, 0], ["Zn", "4i", 0, 0, 0.1682], ["Zn", "4j", 0.5, 0, 0.3337]], "relaxed_in": "r²SCAN", "starting_structure": "a calculated one from the Alexandria database"}, "ground_state": {"method": "r²SCAN", "program": "dft", "energy_above_hull_meV_per_atom": 32}, "notes_on_the_results": {"notes": ["By their coarse meshes of k-points, the list's energies can be several meV off.", "The polarisation is averaged over about 0.1 eV, and is negative since it favours the minority spin.", "The sites' moments are largely cancelled by an opposed spin that is spread over the other atoms and between them.", "This is the lowest state found from 11 collinear starts. The list's distances and energies, per Fe, are from rougher runs with fewer k-points, on the structure relaxed from parallel spins. With the two compared states relaxed and with the full k-points, the best other state whose large spins aren't parallel lies 10.7 meV per Fe higher. The list leaves out further states, from +17.2 up."]}}